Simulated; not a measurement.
{"formula": "Ca2MnAlO5", "space_group": "Ima2", "property": "Bader charges", "method": {"name": "r²SCAN+U (U = 1.7 eV on Mn), with Bader's analysis of the density", "program": "our DFT code", "known_error": "In our tests on over 100 crystals, our DFT code's and VASP's mean charges of an element differed by 0.01 e in the median, and by about 0.3 e at most, in perchlorates, where our DFT code's match a calculation with all the electrons."}, "notes": ["Sites are numbered by element in the order of the structure's list, and are given only where an element's atoms differ by 0.05 e or more.", "A Bader charge is not an oxidation state: in a salt it's usually smaller, and in an alloy it also counts how the atoms share the space.", "Our own script averages the atoms' charges, and gives any maximum of the density on a bond between two like atoms of a non-metal or metalloid to those atoms.", "Electrons between the atoms, as in an electride, count as an atom's unless the density has a maximum there.", "The remaining notes are on the crystal's structure and ground state.", "r²SCAN+U can choose the wrong magnetic order, or give one to a crystal that really has none."], "caution": "The crystal's structure or ground state is in some doubt; see the notes after the results.", "values": {"mean_charges_e": {"Ca": 1.59, "Mn": 1.8, "Al": 2.55, "O": -1.51}, "charges_of_unlike_sites_e": {"O1": -1.69, "O2": -1.34, "O3": -1.59}, "mean_basin_volumes_Å3": {"Ca": 11.6, "Mn": 7.6, "Al": 3.6, "O": 14.6}}, "structure": {"cell": {"a": 14.676, "b": 5.551, "c": 5.285}, "sites": [["Ca", "8c", 0.1108, 0.0294, 0], ["Mn", "4a", 0, 0, 0.4901], ["Al", "4b", 0.25, 0.5736, 0.0308], ["O", "4b", 0.25, 0.6445, 0.3639], ["O", "8c", 0.0135, 0.7464, 0.2417], ["O", "8c", 0.1478, 0.0709, 0.4605]], "relaxed_in": "r²SCAN+U (U = 1.7 eV on Mn)", "starting_structure": "a measured one from the Crystallography Open Database"}, "ground_state": {"method": "r²SCAN+U", "program": "our DFT code", "energy_above_hull_meV_per_atom": 3, "magnetic_order": "ferromagnetic", "kind_of_order_is_decided_in_this_method": false}, "notes_on_the_results": {"notes": ["The remaining notes are on the crystal's structure and ground state.", "The crystal comes out as a metal with its U, which suits insulators: a U favours moments, and an order of charges or orbitals that would open a gap can be missed."]}, "run_times": {"this_property": ["Our DFT code, r²SCAN+U single point with Bader charges (18 atoms, 400 k-points, spin-polarised): 76 s on 16 vCPUs (Intel Xeon)."]}}